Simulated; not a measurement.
{"formula": "Li3Ca2TaSe6", "space_group": "C2/m", "property": "relaxed structure and formation energy", "method": {"name": "r²SCAN", "program": "dft", "known_error": "On compounds other than oxides and halides in our tests, it missed measured formation enthalpies by 0.06 eV per atom and volumes by 1.6% on average. Its competing phases and elements may have used any of our builds. Put on one zero, their energies agreed within 0.13 meV per atom in nine of ten, but about one magnetic run in fifty ended in another state."}, "notes": ["A learned potential took the relaxation's first steps, and DFT finished it. No distortion of lower symmetry was looked for, except any that an order of spins or orbitals brings, so the crystal may be unstable against one.", "The values with spin–orbit coupling rest on a further run, with no atom moved. All the others leave it out.", "The hull is built from a list of measured and predicted phases of these elements, in the same method. Most of those were relaxed by a learned potential and then loosely by DFT, which in a few left the potential's cell as it was.", "In our tests the cohesive energies of 22 transition metals missed by 0.4 eV per atom on average, and a compound carries its elements' errors in proportion.", "A label such as Li1 counts that element's sites, in the structure's order.", "The formation energy is relative to bcc Li, fcc Ca, bcc Ta and trigonal Se.", "Our list of phases has no other structure of this formula, so none was compared.", "The gap in r²SCAN is typically 20 to 30% too narrow, by our tests.", "With spin–orbit coupling a gap in r²SCAN is usually too narrow, so it needn't be nearer the real one than the gap without."], "values": {"formation_energy_eV_per_atom": -1.526, "energy_above_hull_meV_per_atom": 38, "cohesive_energy_eV_per_atom": 4.19, "band_gap_eV": 1.17, "gap_is_direct": false, "least_direct_gap_eV": 1.41, "density_g_per_cm3": 4.66, "volume_Å3_per_atom": 22.42, "magnetic_order": "none", "formation_energy_with_spin_orbit_eV_per_atom": -1.525, "band_gap_with_spin_orbit_eV": 1.0, "least_direct_gap_with_spin_orbit_eV": 1.2, "dimensions_of_bonding": 3, "is_polar": false, "nearest_neighbours_Å": {"Ta–Se": 2.6, "Li–Se": 2.63, "Ca–Se": 2.89}, "neighbours": {"Li1": "6 Se (4 at 2.76 and 2 at 2.99 Å) [LiSe₆ octahedron, angles 82 to 98°]", "Li2": "6 Se (2 at 2.63, 2 at 2.69 and 2 at 3.25 Å) [LiSe₆ octahedron, uneven bonds, angles 79 to 95°]", "Ca": "6 Se (2 at 2.89, 2 at 2.90 and 2 at 2.91 Å) [CaSe₆ octahedron, angles 80 to 95°]", "Ta": "6 Se (2 at 2.60 and 4 at 2.62 Å) [TaSe₆ octahedron]", "Se1": "1 Ta at 2.60 Å, 3 Li (2 at 2.63 and 1 at 2.99 Å) and 2 Ca at 2.89 Å", "Se2": "1 Ta at 2.62 Å, 3 Li (1 at 2.69, 1 at 2.76 and 1 at 3.25 Å) and 2 Ca at 2.90 and 2.91 Å"}, "shortest_distances_of_other_pairs_Å": {"Li–Li": 3.54, "Li–Ta": 3.81, "Li–Ca": 3.95, "Ca–Ca": 3.99}, "lowest_mixture_of_other_formulas": [{"formula": "Li3TaSe4", "space_group": "P-43m", "share_of_atoms": 0.667, "formation_energy_eV_per_atom": -1.183, "structure_is_from": "Alexandria"}, {"formula": "CaSe", "space_group": "Fm-3m", "share_of_atoms": 0.333, "formation_energy_eV_per_atom": -2.324, "structure_is_from": "the Materials Project"}], "energy_above_that_mixture_meV_per_atom": 38}, "structure": {"cell": {"a": 6.947, "b": 12.173, "c": 6.746, "beta": 109.41}, "sites": [["Li", "2a", 0, 0, 0], ["Li", "4g", 0, 0.3545, 0], ["Ca", "4h", 0, 0.1695, 0.5], ["Ta", "2d", 0, 0.5, 0.5], ["Se", "4i", 0.2718, 0, 0.7376], ["Se", "8j", 0.2293, 0.3508, 0.7477]], "relaxed_in": "r²SCAN", "before_relaxation": {"source": "a calculated one from the Alexandria database", "space_group": "C2/m", "cell": {"a": 6.977, "b": 12.208, "c": 6.761, "beta": 109.53}, "sites": [["Li", "2a", 0, 0, 0], ["Li", "4g", 0, 0.352, 0], ["Ca", "4h", 0, 0.1694, 0.5], ["Ta", "2d", 0, 0.5, 0.5], ["Se", "4i", 0.2724, 0, 0.7391], ["Se", "8j", 0.2304, 0.3505, 0.7495]]}}, "notes_on_the_results": {"notes": ["Through its 6 Se, each Li shares edges with 6 Li, 4 Ca and 2 Ta, and corners with 4 Ca and 2 Ta. Through its 6 Se, Ca shares edges with 6 Li, 3 Ca and 3 Ta, and corners with 6 Li. Through its 6 Se, Ta shares edges with 6 Li and 6 Ca, and corners with 6 Li.", "No moments survive from a start with parallel spins.", "The band gap is indirect, from Γ to the zone-boundary point k = (0.5, 0.5, −0.5). The least direct gap lies at Γ. Here k is in the reciprocal axes of the conventional cell."]}, "run_times": {"relaxation_and_ground_state": ["The learned potential PET-MAD, first guess at the structure, which DFT may not use (12 atoms): 11 s on 4 vCPUs (AMD EPYC).", "r²SCAN single point, 3 runs (12 atoms): from 11 s (3×3×3 k-mesh) to 32 s (135 k-points) on 4 vCPUs (Intel Xeon), summing to 64 s.", "r²SCAN relaxation (12 atoms, 36 k-points, 5 steps): 31 s on 4 vCPUs (Intel Xeon).", "r²SCAN single point with band energies (12 atoms, 36 k-points, bands at 69 k-points): 8 s on 16 vCPUs (Intel Xeon).", "r²SCAN single point with band energies, 2 runs (12 atoms, 36 k-points): 15 s (bands at 13 k-points) and 15 s (bands at 10 k-points) on 4 vCPUs (Intel Xeon).", "r²SCAN+SOC single point with band energies, 2 runs (12 atoms, 3×3×3 k-mesh): 10 s (bands at 12 k-points) and 27 s (with a search for the band edges over many further k-points) on 16 vCPUs (Intel Xeon).", "Together these used 21 vCPU-minutes."]}}